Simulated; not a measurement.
{"formula": "RbLaF4", "space_group": "Pnma", "property": "Seebeck coefficient against doping and temperature", "of": {"carriers": "holes"}, "method": {"name": "Boltzmann equation at a constant relaxation time, on r²SCAN's bands with spin–orbit coupling", "program": "The DFT code and BoltzTraP2 26.3.1", "known_error": "In our only tests with gaps over 1 eV in r²SCAN, on three oxides and TiCoSb, whose gaps reach 2.2 eV, it fell short of all 14 measured coefficients, typically by a third. Our checks add no k-points between the lines that a note describes, so a value can occasionally be off by several times what they show, above all where many bands cross near an edge, as in a supercell."}, "notes": ["Each mass is that of one parabolic band with as many holes and the same conductivity or Seebeck coefficient.", "The values without an axis are for grains of all orientations side by side.", "While one sign of carrier conducts, the coefficient depends on how the relaxation time changes with energy, and not on its length. The second set of values has scattering in proportion to the density of states, which in doped crystals missed measurements by more, nearly always falling short, and sometimes had the wrong sign.", "Doping only moves the Fermi level in the static crystal's bands, which is crude at 10²¹ per cm³. Phonon drag and polarons are left out, and whether the crystal can be so doped or so heated isn't calculated.", "The remaining notes are on the crystal's structure and ground state.", "The gap of a halide in r²SCAN is typically 25 to 35% too narrow, by our tests."], "caution": "Some of these results are doubtful; see the notes after them.", "values": {"net_doping_per_cm3": [1e+18, 1e+19, 1e+20, 1e+21], "seebeck_coefficient_microvolt_per_K": {"300 K": [828, 629, 431, 231], "600 K": [872, 673, 475, 276], "900 K": [900, 702, 503, 304]}, "seebeck_coefficient_with_scattering_by_density_of_states_microvolt_per_K": {"300 K": [829, 630, 432, 235], "600 K": [880, 681, 483, 284], "900 K": [904, 706, 508, 308]}, "seebeck_coefficient_by_axis_microvolt_per_K": {"a": {"300 K": [821, 623, 424, 224], "600 K": [859, 660, 462, 262], "900 K": [886, 688, 490, 290]}, "b": {"300 K": [827, 628, 430, 231], "600 K": [877, 678, 480, 281], "900 K": [906, 707, 509, 310]}, "c": {"300 K": [null, null, null, null], "600 K": [null, null, null, null], "900 K": [null, null, null, null]}}, "conductivity_over_relaxation_time_1e18_per_ohm_m_s": {"300 K": [0.0013, 0.013, 0.13, 1.2], "600 K": [0.00084, 0.0084, 0.083, 0.81], "900 K": [0.00063, 0.0063, 0.062, 0.61]}, "conductivity_over_relaxation_time_by_axis_1e18_per_ohm_m_s": {"a": {"300 K": [0.0016, 0.016, 0.16, 1.5], "600 K": [0.00094, 0.0094, 0.094, 0.9], "900 K": [0.00066, 0.0066, 0.066, 0.63]}, "b": {"300 K": [0.0019, 0.019, 0.19, 1.8], "600 K": [0.0013, 0.013, 0.13, 1.2], "900 K": [0.00097, 0.0096, 0.096, 0.94]}, "c": {"300 K": [null, null, null, null], "600 K": [null, null, null, null], "900 K": [null, null, null, null]}}, "fermi_level_below_the_valence_band_top_eV": {"300 K": [-0.21, -0.15, -0.09, -0.03], "600 K": [-0.45, -0.34, -0.22, -0.09], "900 K": [-0.71, -0.53, -0.36, -0.17]}, "conductivity_mass_in_electron_masses": {"300 K": [22, 22, 22, 23], "600 K": [34, 34, 34, 35], "900 K": [45, 45, 45, 46]}, "seebeck_mass_in_electron_masses": {"300 K": [13, 13, 13, 13], "600 K": [9.4, 9.4, 9.3, 9.0], "900 K": [7.8, 7.8, 7.8, 7.6]}, "highest_power_factor_over_relaxation_time_1e10_W_per_m_K2_s": {"300 K": 6.5, "600 K": 6.1, "900 K": 5.6}, "doping_at_that_power_factor_per_cm3": {"300 K": 1e+21, "600 K": 1e+21, "900 K": 1e+21}, "seebeck_coefficient_at_that_power_factor_microvolt_per_K": {"300 K": 231, "600 K": 276, "900 K": 304}, "gap_of_these_bands_eV": 7.09}, "structure": {"cell": {"a": 6.466, "b": 3.858, "c": 16.136}, "sites": [["Rb", "4c", 0.2237, 0.25, 0.2009], ["La", "4c", 0.2519, 0.25, 0.9413], ["F", "4c", 0.0957, 0.25, 0.8108], ["F", "4c", 0.1085, 0.25, 0.3692], ["F", "4c", 0.1344, 0.25, 0.5375], ["F", "4c", 0.4997, 0.25, 0.4436]], "relaxed_in": "r²SCAN", "starting_structure": "a measured one from the Crystallography Open Database"}, "ground_state": {"method": "r²SCAN", "program": "dft", "energy_above_hull_meV_per_atom": 0, "magnetic_order": "none"}, "notes_on_the_results": {"notes": ["The holes are so heavy that they may hop rather than move in bands, which the calculation assumes.", "The bands have a gap of 7.09 eV, against a gap of 7.12 eV without spin–orbit coupling. r²SCAN puts empty f bands too low and filled ones too high, so these results would be unreliable if the narrow f bands of La lay near a band edge, which this calculation doesn't tell.", "The sums count the calculated bands' states within 1.2 eV of the band edges, with BoltzTraP2's limit on the Fermi function's argument (fd._FD_XMAX) set to 60. For the second set, our script finds the mean squared velocity at each energy in bins of 0.005 meV, on up to eight randomly shifted k-meshes.", "BoltzTraP2 interpolated the bands from 162 k-points that symmetry leaves distinct, and misses further points near the edges by about 2 meV. The crystal's lattice planes lie up to 16.1 Å apart, so each k-point near a band edge was put on a line of 16 across the zone, at right angles to those planes. As a check, the sums were repeated with lines of half as many, and with a Fourier series that is smoother from one line to the next, each time with other random shifts. That changes the given tables of Seebeck coefficients and conductivities by 3% or less, with a coefficient's size taken as at least 86 μV/K and at most 500. Any that it changes by over 5%, or doesn't give, is null, as is an axis's coefficient wherever its conductivity is. So is any mass or power factor that rests on one, or itself changes by over 10%, or whose best doping isn't settled.", "The highest power factor is sought among the dopings of 10¹⁷ to 10²¹ per cm³ that give the coefficient the carriers' own sign, and leave the Fermi level within 0.5 eV of the gap. At 300, 600 and 900 K it is still rising at one of those limits."]}, "run_times": {"this_property": ["r²SCAN+SOC single point with band energies, 2 runs (24 atoms, 24 k-points): 21 s (bands at 27 k-points) and 51 s (bands at 40 k-points) on 16 vCPUs.", "r²SCAN+SOC single point with band energies (24 atoms, 24 k-points, bands at 141 k-points): 91 s on 16 vCPUs (Intel Xeon).", "BoltzTraP2, band interpolation and Boltzmann transport, 3 runs (24 atoms, 56 bands): from 72 s (90 irreducible k-points) to 1.9 min (162 irreducible k-points) on 4 vCPUs (AMD EPYC), summing to 4.5 min.", "Together these used 61 vCPU-minutes."]}}